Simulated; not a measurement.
{"formula": "SrNi2Sn2O7", "space_group": "I4/mmm", "property": "Bader charges", "method": {"name": "r²SCAN+U (U = 2.4 eV on Ni), with Bader's analysis of the density", "program": "our DFT code", "known_error": "In our tests on over 100 crystals, our DFT code's and VASP's mean charges of an element differed by 0.01 e in the median, and by about 0.3 e at most, in perchlorates, where our DFT code's match a calculation with all the electrons."}, "notes": ["Sites are numbered by element in the order of the structure's list, and are given only where an element's atoms differ by 0.05 e or more.", "A Bader charge is not an oxidation state: in a salt it's usually smaller, and in an alloy it also counts how the atoms share the space.", "Our own script averages the atoms' charges, and gives any maximum of the density on a bond between two like atoms of a non-metal or metalloid to those atoms.", "The values leave out spin–orbit coupling.", "The remaining notes are on the crystal's structure and ground state.", "In our tests on oxides of divalent Mn or Ni, the gap in r²SCAN with a U was mostly too narrow, by up to 1.8 eV.", "r²SCAN+U can choose the wrong magnetic order, or give one to a crystal that really has none."], "structure": {"cell": {"a": 4.121, "c": 16.826}, "sites": [["Sr", "2a", 0, 0, 0], ["Ni", "4d", 0, 0.5, 0.25], ["Sn", "4e", 0, 0, 0.3818], ["O", "2b", 0, 0, 0.5], ["O", "4e", 0, 0, 0.2603], ["O", "8g", 0, 0.5, 0.1208]], "relaxed_in": "r²SCAN+U (U = 2.4 eV on Ni)", "starting_structure": "a calculated one from the Alexandria database"}, "values": {"mean_charges_e": {"Sr": 1.66, "Ni": 1.3, "Sn": 2.61, "O": -1.35}, "charges_of_unlike_sites_e": {"O1": -1.42, "O2": -1.29, "O3": -1.37}, "mean_basin_volumes_Å3": {"Sr": 17.2, "Ni": 8.7, "Sn": 9.3, "O": 12.8}}, "ground_state": {"method": "r²SCAN+U", "program": "our DFT code", "energy_above_hull_meV_per_atom": 73, "magnetic_order": "antiferromagnetic"}, "run_times": {"this_property": ["Our DFT code, r²SCAN+U single point with Bader charges (24 atoms, 160 k-points, spin-polarised): 62 s on 16 vCPUs (AMD EPYC)."]}}